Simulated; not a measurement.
{"formula": "Y4IrTe2Se", "space_group": "P2/m", "property": "orbital make-up of the electronic states", "method": {"name": "r²SCAN+rVV10, with Löwdin's projections of the states", "program": "our DFT code", "known_error": "In our tests on 61 crystals, our DFT code and VASP agreed within 0.05 eV on a centre and 1 point on a share nine times in ten, but another choice of orbitals often changes a share by 10 to 60% of itself, and typically moves a centre by 0.1 eV, or by 0.3 for an early metal's d and 0.7 for a metal's p."}, "notes": ["Our DFT code projects the states on free atoms' orbitals, made orthogonal by Löwdin's method, and our own script averages over energy, so counts and shares are approximate.", "A shell's centre is the mean energy of the middle 80% of its filled states, over all its element's atoms, and its marks are the means around their 10% and 90% points. Its count includes its share of the bonds, so a formally empty shell has one too.", "Energies are from the Fermi level, and states are counted down to −12 eV, or −17 for Y 4d, Te 5s, Te 5p and Se 4p. A shell may have gaps between its marks, so its centre is a mean and needn't be a level. Weight in a distant band can pull a mark far out, and the centre too.", "Densities of states are of both spins, and are converged to about 5%, except beside narrow peaks and in dips. Those at the Fermi level are averaged over about 0.1 eV, so beside a steep edge they take in its tail.", "The rest of the states lies in shells that aren't named, such as most elements' outer s, or in no orbital, as between the atoms. Most metals' empty p shells aren't projected on, so their neighbours' counts and shares take in part of that weight.", "The d shell of Y is wide enough to take in part of the neighbours' states, so its weight in the filled states and at the Fermi level can be too high.", "These states are calculated without spin–orbit coupling, which would split Ir 5d, Se 4p and Te 5p."], "caution": "The crystal's structure or ground state is in some doubt; see the notes after the results.", "values": {"filled_shells": {"Y 4d": {"electrons_per_atom": 2.0, "centre_eV": -3.03, "lower_mark_eV": null, "upper_mark_eV": -0.3}, "Ir 5d": {"electrons_per_atom": 8.1, "centre_eV": -2.68, "lower_mark_eV": -3.4, "upper_mark_eV": -2.1}, "Te 5s": {"electrons_per_atom": 1.7, "centre_eV": -12.14, "lower_mark_eV": -12.6, "upper_mark_eV": -11.3}, "Te 5p": {"electrons_per_atom": 4.6, "centre_eV": -3.73, "lower_mark_eV": -5.2, "upper_mark_eV": -2.3}, "Se 4p": {"electrons_per_atom": 4.7, "centre_eV": -4.76, "lower_mark_eV": -5.6, "upper_mark_eV": -3.4}}, "states_at_the_fermi_level_per_eV_per_atom": 0.52, "mean_states_per_eV_per_atom_in_ranges_from_the_fermi_level": {"−1.5 to 0 eV": 0.25, "−0.3 to 0 eV": 0.47, "0 to 0.3 eV": 0.57, "0 to 1.5 eV": 0.48}, "shares_at_the_fermi_level_percent": {"Y 4d": 73, "Te 5p": 4, "Ir 5d": 4, "Se 4p": 2, "the rest": 17}, "states_at_the_fermi_level_per_eV_per_atom_of_its_element": {"Y 4d": 0.77, "Ir 5d": 0.15, "Te 5s": 0.01, "Te 5p": 0.091, "Se 4p": 0.067}}, "structure": {"cell": {"a": 7.352, "b": 4.13, "c": 7.463, "beta": 108.59}, "sites": [["Y", "2m", 0.2426, 0, 0.782], ["Y", "2n", 0.2191, 0.5, 0.2082], ["Ir", "1a", 0, 0, 0], ["Te", "1f", 0, 0.5, 0.5], ["Te", "1g", 0.5, 0, 0.5], ["Se", "1e", 0.5, 0.5, 0]], "relaxed_in": "r²SCAN+rVV10", "starting_structure": "a calculated one from the Alexandria database"}, "ground_state": {"method": "r²SCAN+rVV10", "program": "our DFT code", "energy_above_hull_meV_per_atom": 30, "magnetic_order": "antiferromagnetic", "kind_of_order_is_decided_in_this_method": false}, "notes_on_the_results": {"notes": ["Part of Y 4d lies far down, among the s bands, which pull its lower mark down to −7.5 eV, so that isn't given as a value.", "Within 1.5 eV of the Fermi level the density of states, per eV and atom and averaged over about 0.1 eV, is highest (0.64) at +0.50 eV. It stays above half of that from −0.62 to +0.62 eV. Unaveraged, it is under 0.002, as in a gap or a very light band, from about −1.63 to −1.18 eV.", "The remaining notes are on the crystal's structure and ground state.", "The magnetic order is undecided, since the lowest states are too close to rank with confidence. Only some starts reach its moments, and DFT often gives such a metal moments that the real one lacks, so this one's may not be real."]}, "run_times": {"this_property": ["Our DFT code, r²SCAN+rVV10 single point with density of states (16 atoms, 135 k-points, 720-point k-mesh for the density of states, spin-polarised): 1.9 min on 16 vCPUs (AMD EPYC)."]}}